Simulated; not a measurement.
{"formula": "ZnGa2O4", "space_group": "Imma", "property": "point defect", "of": {"defect": "Ga on Zn's site"}, "method": {"name": "HSE06 supercell at one k-point, with the atoms held where r²SCAN left them after a search in PBEsol, and corrected for its size", "program": "VASP 6.6.1, with our DFT code for the band gap and the permittivities, and pydefect 0.10.1 for the correction"}, "notes": ["Charges from +1 to −1 were calculated, in a supercell of 84 atoms whose images lie 10.2 Å apart. There, at one mean-value k-point, away from Γ, VASP relaxed ten defect structures with PBEsol, and then, with r²SCAN, the best at each charge that the defect held. A relaxation stops, often at its first step in the second functional, once it is predicted to gain under 4 meV more in the first or 8 meV in the second, and that gain is counted. One that runs out of steps may have up to 50 meV left. The size correction (after Kumagai and Oba) uses a static permittivity of 10.8 to 11.9 by axis.", "Only the nearest neighbours are listed, so longer bonds may be left out.", "The remaining notes are on the crystal's structure and ground state.", "The gap of an oxide of Zn, Cd, In or tetravalent Sn in r²SCAN is often half the real one."], "caution": "Some of these results are doubtful; see the notes after them.", "structure": {"cell": {"a": 5.811, "b": 5.934, "c": 8.328}, "sites": [["Zn", "4c", 0.25, 0.25, 0.25], ["Ga", "4a", 0, 0, 0], ["Ga", "4e", 0, 0.25, 0.6347], ["O", "8h", 0, 0.005, 0.2354], ["O", "8i", 0.2352, 0.25, 0.9979]], "relaxed_in": "r²SCAN", "starting_structure": "a guess, made by putting other elements into another crystal's structure, and relaxing or resizing it with learned potentials"}, "values": {"host_band_gap_eV": 3.36, "stable_charges": [1, 0], "transition_levels": [{"charges": "+1/0", "above_valence_band_eV": 3.34, "below_conduction_band_eV": 0.03, "kind": "shallow donor"}]}, "ground_state": {"method": "r²SCAN", "program": "our DFT code", "energy_above_hull_meV_per_atom": 57, "magnetic_order": "none"}, "notes_on_the_results": {"notes": ["VASP then ran HSE06 on two of the defect's structures and on the perfect cell, with the atoms held. Those are the states that were stable in r²SCAN or might become so, and the hybrid hasn't tested any other charge. The valence-band top is the perfect cell's highest level, moved by r²SCAN's step from its k-point to the true top, and the gap of 3.4 eV is HSE06's by our DFT code.", "As the Fermi level rises through the gap, the defect's charge goes from +1 to 0. (+1/0) is shallow: no deeper state of its electron was found, and a hydrogen-like model with a calculated band mass of 0.26 free-electron masses binds it by roughly 0.027 eV. No negative state was found to be stable in the gap.", "Counting from the valence-band top, the study from r²SCAN's energies, in the same gap, has (+1/0) shallow, about 0.027 eV from the conduction-band bottom by a hydrogen-like model.", "At a charge of +1, it has 6 O at 1.97 to 2.01 Å, where Zn had 6 O at 2.06 to 2.10 Å.", "In HSE06 some of the charge is in a band at a charge of 0, so that state is left out.", "At a charge of −1 the extra electrons spread widely from each of the search's usual starting structures that settled in PBEsol, whose conduction band lies too low. So four distorted starting structures were relaxed again at a k-point where that band lies 0.91 eV higher. None gave a settled structure with those electrons localised in the gap. A DX centre isn't ruled out.", "These further numbers aren't settled. A state at a charge of 0 isn't counted, since some of the charge is in a band. If it is counted, then by HSE06's own states, at +1 and 0, (+1/0) lies 0.78 eV inside the conduction band. The energy of so spread an electron depends on the cell. At its one k-point, the perfect crystal's lowest empty level lies 1.15 eV above the conduction-band bottom, and the electron gains up to 0.15 eV by exchange with itself.", "A shallow level's depth isn't the hybrid's own, since the model takes its mass and permittivity from the study in r²SCAN. HSE06 often makes so wide a gap too narrow, by a few tenths of an eV or, in the widest, by over 2 eV, so levels may lie further from one edge or both than is given, and one just inside the true gap may be missed.", "The remaining notes are on the crystal's structure and ground state.", "The crystal lies 57 meV per atom above another structure of this formula, one from the Materials Project in space group Fd-3m."], "on_the_method": {"known_error": "This sort of defect wasn't checked systematically, but donors' levels deeper than 0.1 eV were 0.3 eV from measured ones on average, and anion vacancies' 0.5 eV."}}, "run_times": {"this_property": ["Our DFT code, r²SCAN single point (14 atoms, 4×4×4 k-mesh): 8 s on 4 vCPUs (AMD EPYC).", "Our DFT code, HSE06 single point (14 atoms, 4×4×4 k-mesh): 16 s on 16 vCPUs (AMD EPYC).", "Our DFT code, r²SCAN single point with band energies (14 atoms, 5×5×5 k-mesh, bands at 4 k-points): 12 s on 4 vCPUs (AMD EPYC).", "Our DFT code, r²SCAN DFPT Γ-point phonons, permittivity and Born charges with their ground state (14 atoms, 5×5×5 k-mesh, further k-points of its own for the field's response): 43 s on 16 vCPUs (AMD EPYC).", "pydefect, finite-size charge corrections, 10 runs: 2 s each on 4 vCPUs, summing to 20 s.", "Its runs, timed or not, include those on the perfect crystal, and the semilocal search for the defect's structures."]}}